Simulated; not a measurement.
{"title": "H₂O replacing I on (*Ge)₂(*GeI)GeI, on Ge(100)-(2×1), with one I on each dimer atom", "sort": "exchange of an end group", "process": "chemical etching, by neutral molecules or atoms in a vacuum, with no ions, light or solvent", "equation": "(*Ge)₂(*GeI)GeI + H₂O(g) → (*Ge)₂(*GeI)Ge(OH) + HI(g)", "notation": "A star marks an atom that is bound to the rest of the solid, a dot a dangling bond, and (g) one molecule or atom in the gas.", "surface": "Ge(100)-(2×1), with one I on each dimer atom. It was made from the H-ended face, with I in place of each H.", "molecules": ["H₂O, water"], "series": [{"series": "A molecule breaks one of a surface atom's bonds (the proton's relay: none; the surface: Ge(100)-(2×1), with one I on each dimer atom; the site: 1; the bond: to I; the atom's end groups: I; the atom's bonds to the solid: 3)", "what_changes": "the etchant", "here": "H₂O"}, {"series": "A molecule breaks one of a surface atom's bonds (the etchant: H₂O; the surface: Ge(100)-(2×1), with one I on each dimer atom; the site: 1; the bond: to I; the atom's end groups: I; the atom's bonds to the solid: 3)", "what_changes": "the proton's relay", "here": "none"}, {"series": "A molecule breaks one of a surface atom's bonds (the etchant: H₂O; the proton's relay: none; the atom's end groups: I; the atom's bonds to the solid: 3; the kind of bond: an end group's)", "what_changes": "the surface and its site", "here": "Ge(100)-(2×1), with one I on each dimer atom; site 1; (*Ge)₂(*GeI)GeI; bond to I"}, {"series": "A molecule breaks one of a surface atom's bonds (the etchant: H₂O; the proton's relay: none; the surface: Ge(100)-(2×1), with one X on each dimer atom; the site: 1; the bond: to X; the atom's end groups: X; the atom's bonds to the solid: 3)", "what_changes": "the halogen X", "here": "I"}], "method": {"slab": "The slab was cut from the bulk crystal, with 7 atomic layers and an H-capped back. The lowest 2 layers and their H are held. For this record DFT relaxed all but the 32 held atoms of the slab's 80 (Ge₅₆H₁₆I₈), in a periodic cell of 11.31 by 11.31 Å at 90° (1.28 nm²) that is 27.5 Å high. The cell's sides and the held atoms' places were set beforehand, with our DFT code, another plane-wave PAW code.", "dft": "Plane-wave PAW DFT in VASP 6.6.1, with a cutoff of 500 eV, a 2×2 mesh of k-points shifted from Γ by 0.5 and 0.5 of a step, Gaussian smearing of 0.01 eV and a dipole correction. Each gas is one molecule in a box, at the same cutoff. The PAW datasets are VASP's Ge_GW, Ge_d, H_GW, I and O_GW_new, whose projectors are applied in real space on slabs. Of an element's two, the one with the d shell as valence is for its atoms in the bonds that the search named, those that leave, those bound to N, O or F before the step, and a gas's. Structures were converged on r²SCAN+rVV10's own forces, to 0.045 eV/Å unless a doubt says otherwise, by our optimiser, in which a learned potential only chooses the next point. Each energy is then a single point from a fresh start, with its total moment held at a whole number. Where a closed shell on a slab had orbitals that polarise easily, or a narrow gap, a start with opposed moments was tried too, and a triplet if that won, if the gap was narrow or, in r²SCAN+rVV10, if one atom had filled and empty levels close together. A molecule with a small gap was tried at other total moments. Other methods began from r²SCAN+rVV10's moments, and on a slab kept an open shell's total. The lowest state is given, and that search can miss a lower one. The values in HSE06-D3(BJ), rev-vdW-DF2 and RPBE are such single points on r²SCAN+rVV10's structures, and not those methods' own minima or saddles. RPBE has no dispersion term, so can put a state that dispersion binds, as it does a large adsorbed molecule, far too high. Short launches in RPBE start each run, seed its spins, and print the charges of r²SCAN+rVV10's orbitals, which they then hold still. Their energies and forces, of which VASP can warn, aren't used. HSE06's exact exchange is on VASP's coarser grid (PRECFOCK = Fast), which by an estimate puts about 1% of such cases off by 0.02 to 0.05 eV, or over 10% of a small value.", "search": "Paths were searched with the potential PET-MAD (PET-MAD-S 1.6, learned from r²SCAN without spin), with D3(BJ) added. From 1 choice of reacting atoms it relaxed 108 poses with the bonds half made, tried to climb from 14 of them to saddles, and drove the bonds from 10 other starts, and found 15 paths, repeats included. 5 of the lowest paths were then tried in DFT. The record gives one that runs downhill from the gas if there is one, and otherwise the lowest, preferring those without side reactions. Each saddle has a negative curvature in DFT, and was followed down on both sides. A lower path, or another reaction altogether, may exist. Any barrier between the gas and the path's start wasn't searched for in DFT. Beside those counts, a second search from 30 new starts, with another learned potential, offered DFT two further paths. The path that is given came from it. The lowest product was also sought by a second search, from new starts.", "clusters": "A value “on a cluster” is the slab's in HSE06-D3(BJ), plus the named method's less HSE06-D3(BJ)'s on H11Ge4IO, which is cut from each structure around the reacting atoms, with H on its 9 cut bonds. A gas is its own cluster. Those runs are PySCF's, all-electron and scalar-relativistic (X2C), with density fitting and no counterpoise correction. The functionals are in x2c-TZVPPall with added diffuse functions, and the VV10 and rVV10 terms are evaluated on densities that were converged without them. CCSD(T) is on restricted Hartree–Fock orbitals in x2c-TZVPPall, with a frozen core, and without the empty natural orbitals that MP2 and HSE06 hardly fill. MP2 adds those orbitals and the step to x2c-QZVPPall with diffuse functions, without extrapolating. Whatever the cluster leaves out, such as most of a molecule's binding by dispersion, stays the hybrid's. As a test of the cut, the change from r²SCAN+rVV10 to HSE06-D3(BJ) in the barrier differs by 0.06 eV between cluster and slab, or 5% of that value. In six steps of deposition, ωB97M-V's values on a cluster lay a mean 0.07 eV (6%) from its values on the whole slab in our DFT code, mostly binding more, and 0.19 eV (25%) for one adsorption.", "zero_point_terms": "They are harmonic, from the vibrations of 8 atoms at and around the reacting bonds, with all the others held. DFT's are from central differences of 0.03 Å, which soften the turning of an X–H, so that a free H₂'s or HF's reads up to about 200i cm⁻¹. "}, "known_errors": ["Where 17 saddles from the same search were set against experiments, mostly for small molecules on silicon and metals, r²SCAN+rVV10's energy from the gas was off by 0.38 eV on average (70% of their mean size), and too low in 16. Against seven measured activation energies of eliminations from silanes, halodisilanes and germanes in the gas, r²SCAN+rVV10 with zero-point terms was off by 0.18 eV on average (8%), and missed our mark on the changes between like reactions (0.28 eV off, or about 100% of their mean size). On those molecules ωB97M-V (7%) and CCSD(T) (5%) met our marks. The highest step of one atom's removal didn't predict the measured activation energies of eight whole etches of Si and SiO₂, and missed our mark. Three of those, all by halogens or their atoms, had a stage for which no path to a stable product was found, and the other five were off by 0.8 eV on average (about 80%). These checks, and any counts of repeated searches, are from calculations in our DFT code, another code. The quickest 26 of 28 steps that were searched afresh in both codes had the same sort of outcome, though in one a search found only a part of the path. Their r²SCAN+rVV10 barriers and other energies differed by a mean 0.018 eV (under 2%), and by at most 0.05 eV but for two reaction energies (0.13 and 0.28 eV), whose searches probably found different products. The other 2 weren't compared.", "In a random 44 steps with a whole barrier, a harder search from another seed moved that by a mean 0.04 eV (3%), and lowered no highest saddle by over 0.05 eV, but in two it found only a barrier 0.3 or 0.5 eV (5 or 48%) higher. Of eight with a partial or stray path, it lowered one by 1.05 eV (75% of those barriers' mean). Of 11 with no barrier, it gave a saddle in one. ", "Energies are electronic ones, extrapolated to no smearing, with no zero-point, thermal or entropy terms and no spin–orbit coupling. They hold for this slab and coverage, and the slab's size wasn't varied for this case."], "reacting_bonds": {"mechanism_searched": "The reacting Ge atom gains OH, and the I atom from which it parts gains H.", "site_and_mechanism": "directly", "bonds_to_form": ["Ge49–O81", "I73–H82"], "bonds_to_break": ["O81–H82", "Ge49–I73"]}, "outcome": "One saddle was found on the path.", "values": [{"quantity": "barrier", "definition": "The energy of the saddle less that of the adsorbed complex. The path itself starts 0.31 eV above the latter, and no barrier between those two was calculated.", "eV": {"r²SCAN+rVV10": 1.1, "CCSD(T) on a cluster": 1.36, "HSE06-D3(BJ)": 1.23, "rev-vdW-DF2": 1.01, "RPBE": 0.93, "ωB97M-V on a cluster": 1.27}, "agreement": "The slab's 3 methods with dispersion span 0.22 eV, or 20% of r²SCAN+rVV10's value.", "zero_point_term_to_add_eV": {"r²SCAN+rVV10": -0.02}}, {"quantity": "saddle's energy from the gas", "definition": "The energy of the saddle less that of the reactants apart. It's negative where the saddle lies below the gas's level.", "eV": {"r²SCAN+rVV10": 0.78, "CCSD(T) on a cluster": 1.11, "HSE06-D3(BJ)": 0.93, "rev-vdW-DF2": 0.75, "RPBE": 1.27, "ωB97M-V on a cluster": 0.96}, "agreement": "The slab's 3 methods with dispersion agree on the sign, and span 0.18 eV, or 23% of r²SCAN+rVV10's value. RPBE, without dispersion, has the same sign as r²SCAN+rVV10.", "zero_point_term_to_add_eV": {"r²SCAN+rVV10": 0.04}}, {"quantity": "reverse barrier", "definition": "The energy of the saddle less that of the path's end.", "eV": {"r²SCAN+rVV10": 0.46, "CCSD(T) on a cluster": 0.64, "HSE06-D3(BJ)": 0.41, "rev-vdW-DF2": 0.33, "RPBE": 0.9, "ωB97M-V on a cluster": 0.5}, "agreement": "The slab's 3 methods with dispersion span 0.13 eV, or 28% of r²SCAN+rVV10's value.", "zero_point_term_to_add_eV": {"r²SCAN+rVV10": 0.09}}, {"quantity": "largest rise", "definition": "Each method's own largest rise from one state to a later one, between the reactants and the products, among the states that it calculated. In r²SCAN+rVV10 it's from the adsorbed complex to the saddle.", "eV": {"r²SCAN+rVV10": 1.1, "CCSD(T) on a cluster": 1.36, "HSE06-D3(BJ)": 1.24, "rev-vdW-DF2": 1.03, "RPBE": 1.27, "ωB97M-V on a cluster": 1.27}, "agreement": "The slab's 3 methods with dispersion span 0.21 eV, or 19% of r²SCAN+rVV10's value.", "zero_point_term_to_add_eV": {"r²SCAN+rVV10": -0.02}}, {"quantity": "adsorption energy", "definition": "The energy of the adsorbed complex less that of the reactants apart. It's negative where the gas binds, before it reacts. Only places near the reacting sites were searched.", "eV": {"r²SCAN+rVV10": -0.32, "CCSD(T) on a cluster": -0.25, "HSE06-D3(BJ)": -0.3, "rev-vdW-DF2": -0.26, "RPBE": 0.34, "ωB97M-V on a cluster": -0.31}, "agreement": "The slab's 3 methods with dispersion agree on the sign, and span 0.06 eV, or 19% of r²SCAN+rVV10's value. RPBE, without dispersion, has the opposite sign to r²SCAN+rVV10.", "zero_point_term_to_add_eV": {"r²SCAN+rVV10": 0.06}}, {"quantity": "reaction energy", "definition": "The energy of the products apart less that of the reactants apart. It's negative where the step releases energy. The surface after was relaxed from this path's end, and may not be in its lowest form.", "eV": {"r²SCAN+rVV10": 0.67, "CCSD(T) on a cluster": 0.84, "HSE06-D3(BJ)": 0.94, "rev-vdW-DF2": 0.77, "RPBE": 0.33, "ωB97M-V on a cluster": 0.83}, "agreement": "The slab's 3 methods with dispersion agree on the sign, and span 0.27 eV, or 40% of r²SCAN+rVV10's value. RPBE, without dispersion, has the same sign as r²SCAN+rVV10.", "zero_point_term_to_add_eV": {"r²SCAN+rVV10": -0.09}}, {"quantity": "reaction energy before anything leaves", "definition": "The energy of the path's end less that of the reactants apart.", "eV": {"r²SCAN+rVV10": 0.32, "CCSD(T) on a cluster": 0.47, "HSE06-D3(BJ)": 0.52, "rev-vdW-DF2": 0.41, "RPBE": 0.37, "ωB97M-V on a cluster": 0.46}, "agreement": "The slab's 3 methods with dispersion agree on the sign, and span 0.20 eV, or 62% of r²SCAN+rVV10's value. RPBE, without dispersion, has the same sign as r²SCAN+rVV10.", "zero_point_term_to_add_eV": {"r²SCAN+rVV10": -0.05}}, {"quantity": "desorption energy of what leaves", "definition": "The energy of the products apart less that of the path's end. It includes the surface's relaxation afterwards, and no barrier to it was searched for.", "eV": {"r²SCAN+rVV10": 0.35, "CCSD(T) on a cluster": 0.37, "HSE06-D3(BJ)": 0.42, "rev-vdW-DF2": 0.35, "RPBE": -0.04, "ωB97M-V on a cluster": 0.37}, "agreement": "The slab's 3 methods with dispersion agree on the sign, and span 0.07 eV, or 20% of r²SCAN+rVV10's value. RPBE, without dispersion, has the opposite sign to r²SCAN+rVV10.", "zero_point_term_to_add_eV": {"r²SCAN+rVV10": -0.04}}], "rate_constants": {"about": "log₁₀ of rates in s⁻¹ over one saddle at one site, by harmonic transition-state theory. Each takes its method's energies, and r²SCAN+rVV10's quantum vibrations of the atoms that the zero-point terms cover, with those under 50 cm⁻¹ raised to that. The spread is that of the methods with dispersion. It isn't the whole error, since tunnelling, other paths, anharmonic motion and the other atoms' entropy are left out. None is given where a barrier is too low for the theory, or from a molecule that the method binds by under 3kT. They haven't been checked against measurements, and aren't rates of growth or etching.", "tables": [{"of": "From the gas over the saddle. It's for a free site and an ideal gas at 1 Torr, and holds while adsorbed molecules mostly desorb again. None is given where they would mostly fill the site.", "rates": [{"celsius": 25, "log10_per_second": {"r²SCAN+rVV10": -11.7, "CCSD(T) on a cluster": -17.3, "HSE06-D3(BJ)": -14.3, "rev-vdW-DF2": -11.2, "RPBE": -20.0, "ωB97M-V on a cluster": -14.8}, "spread_in_decades": 6.1}, {"celsius": 250, "log10_per_second": {"r²SCAN+rVV10": -6.1, "CCSD(T) on a cluster": -9.2, "HSE06-D3(BJ)": -7.5, "rev-vdW-DF2": -5.7, "RPBE": -10.8, "ωB97M-V on a cluster": -7.8}, "spread_in_decades": 3.5}, {"celsius": 600, "log10_per_second": {"r²SCAN+rVV10": -2.9, "CCSD(T) on a cluster": -4.8, "HSE06-D3(BJ)": -3.8, "rev-vdW-DF2": -2.7, "RPBE": -5.8, "ωB97M-V on a cluster": -4.0}, "spread_in_decades": 2.1}]}, {"of": "From the adsorbed complex over the saddle. The molecule can desorb instead, so this doesn't rank gases by how readily they react.", "rates": [{"celsius": 25, "log10_per_second": {"r²SCAN+rVV10": -6.1, "CCSD(T) on a cluster": -10.5, "HSE06-D3(BJ)": -8.3, "rev-vdW-DF2": -4.6, "RPBE": null, "ωB97M-V on a cluster": -9.0}, "spread_in_decades": 5.9}, {"celsius": 250, "log10_per_second": {"r²SCAN+rVV10": 1.5, "CCSD(T) on a cluster": -1.0, "HSE06-D3(BJ)": 0.3, "rev-vdW-DF2": 2.4, "RPBE": null, "ωB97M-V on a cluster": -0.1}, "spread_in_decades": 3.4}, {"celsius": 600, "log10_per_second": {"r²SCAN+rVV10": 5.5, "CCSD(T) on a cluster": null, "HSE06-D3(BJ)": 4.8, "rev-vdW-DF2": null, "RPBE": null, "ωB97M-V on a cluster": 4.6}}]}, {"of": "Backwards from the path's end over the saddle. The molecule can desorb instead, so this doesn't rank gases by how readily they react.", "rates": [{"celsius": 25, "log10_per_second": {"r²SCAN+rVV10": 2.6, "CCSD(T) on a cluster": -0.4, "HSE06-D3(BJ)": 3.5, "rev-vdW-DF2": 4.8, "RPBE": null, "ωB97M-V on a cluster": 2.0}, "spread_in_decades": 5.2}, {"celsius": 250, "log10_per_second": {"r²SCAN+rVV10": 6.4, "CCSD(T) on a cluster": 4.7, "HSE06-D3(BJ)": 6.9, "rev-vdW-DF2": 7.6, "RPBE": null, "ωB97M-V on a cluster": 6.0}, "spread_in_decades": 2.9}, {"celsius": 600, "log10_per_second": {"r²SCAN+rVV10": 8.3, "CCSD(T) on a cluster": 7.3, "HSE06-D3(BJ)": 8.7, "rev-vdW-DF2": 9.1, "RPBE": null, "ωB97M-V on a cluster": 8.1}, "spread_in_decades": 1.8}]}]}, "notes": ["A separate search over sites and conformers found no product of this equation alone that lies more than 0.05 eV below this path's."], "states": {"about": "All of these are r²SCAN+rVV10's, unless a key names another method. An atom's number is its place in the cell, and a bonded neighbour is any atom within about 1.3 times the sum of the covalent radii, which at a saddle can be a mere contact. Energies count from the surface before the step, with any arriving gas far away. An imaginary wavenumber is from DFT's curvature along a direction that the optimiser's model gave, so its size is roughly a lower limit. Stiff vibrations are the harmonic ones above 1300 cm⁻¹, of the atoms around the reacting bonds alone. A slab's gap and edges are those of the whole thin slab at its k-points, surface states and underside included, so they aren't the material's own. Those points omit Γ, so they can overstate even the slab's gap, and serve only to compare states. Where a molecule has no bound empty level, its LUMO is a state of its box. The dipole is the whole cell's, and is positive where its positive end is on top. Bader's charges are left out where their basins were doubtful, and on a slab with covalent bonds between like atoms, where their signs can mislead. Hirshfeld's are on another scale, and are usually several times smaller. ", "in_order": [{"state": "the surface before the step", "is": "a minimum", "lengths_Å": {"Ge49–I73": 2.52}, "bonded_neighbours_Å": {"Ge49": "Ge41 2.43, Ge42 2.43, Ge52 2.52, I73 2.52", "I73": "Ge49 2.52"}, "hirshfeld_charges_e": {"Ge49": 0.04, "I73": -0.05}, "gap_eV": {"r²SCAN+rVV10": 1.13, "HSE06-D3(BJ)": 1.51}, "band_edges_from_the_vacuum_eV": {"r²SCAN+rVV10": {"highest_filled": -5.54, "lowest_empty": -4.41}, "HSE06-D3(BJ)": {"highest_filled": -5.8, "lowest_empty": -4.29}}, "dipole_e_Å": -0.6}, {"state": "the arriving gas", "is": "a molecule of H₂O", "lengths_Å": {"O81–H82": 0.96}, "stiff_vibrations_per_cm": [1629, 3778, 3882], "bonded_neighbours_Å": {"O81": "H82 0.96, H83 0.96", "H82": "O81 0.96"}, "hirshfeld_charges_e": {"O81": -0.31, "H82": 0.15}, "homo_lumo_gap_eV": {"r²SCAN+rVV10": 7.19, "HSE06-D3(BJ)": 7.95}}, {"state": "the adsorbed complex", "is": "a minimum off the path, the lowest that was found with the gas whole, which may lie at another site", "energy_eV": -0.32, "lengths_Å": {"O81–H82": 0.97, "H82–I74": 2.53, "H83–I78": 2.53}, "stiff_vibrations_per_cm": [1614, 3535, 3583], "bonded_neighbours_Å": {"I74": "Ge50 2.55", "I78": "Ge54 2.55", "O81": "H82 0.97, H83 0.97", "H82": "O81 0.97", "H83": "O81 0.97"}, "hirshfeld_charges_e": {"I74": -0.03, "I78": -0.03, "O81": -0.26, "H82": 0.08, "H83": 0.08}, "gap_eV": {"r²SCAN+rVV10": 1.17, "HSE06-D3(BJ)": 1.55}, "dipole_e_Å": -0.51}, {"state": "the path's start", "is": "a minimum", "energy_eV": -0.01, "lengths_Å": {"Ge49–O81": 2.74, "I73–H82": 3.0, "O81–H82": 0.97, "Ge49–I73": 2.55}}, {"state": "the saddle", "is": "a saddle", "energy_eV": 0.78, "lengths_Å": {"Ge49–O81": 1.96, "I73–H82": 2.12, "O81–H82": 1.05, "Ge49–I73": 3.41}, "angles_deg": {"H82–O81–Ge49": 102, "I73–Ge49–O81": 63, "O81–H82–I73": 149, "Ge49–I73–H82": 44}, "stiff_vibrations_per_cm": [1517, 2317, 3274], "bonded_neighbours_Å": {"Ge49": "O81 1.96, Ge41 2.47, Ge42 2.47, Ge52 2.55", "I73": "none", "O81": "H83 0.99, H82 1.05, Ge49 1.96", "H82": "O81 1.05"}, "hirshfeld_charges_e": {"Ge49": 0.16, "I73": -0.3, "O81": -0.18, "H82": 0.07}, "gap_eV": {"r²SCAN+rVV10": 0.97, "HSE06-D3(BJ)": 1.41}, "dipole_e_Å": -0.87}, {"state": "the path's end", "is": "a minimum", "energy_eV": 0.32, "lengths_Å": {"Ge49–O81": 1.79, "I73–H82": 1.64, "O81–H82": 1.93, "Ge49–I73": 5.24}, "stiff_vibrations_per_cm": [2097, 3592], "bonded_neighbours_Å": {"Ge49": "O81 1.79, Ge41 2.44, Ge42 2.45, Ge52 2.51", "I73": "H82 1.64", "O81": "H83 0.97, Ge49 1.79", "H82": "I73 1.64"}, "hirshfeld_charges_e": {"Ge49": 0.17, "I73": -0.07, "O81": -0.29, "H82": 0.02}, "gap_eV": {"r²SCAN+rVV10": 1.11, "HSE06-D3(BJ)": 1.51}, "dipole_e_Å": -0.74}, {"state": "the surface after the step", "is": "a minimum", "lengths_Å": {"Ge49–O81": 1.78}, "stiff_vibrations_per_cm": [3654], "bonded_neighbours_Å": {"Ge49": "O81 1.78, Ge41 2.44, Ge42 2.45, Ge52 2.52", "O81": "H83 0.97, Ge49 1.78"}, "hirshfeld_charges_e": {"Ge49": 0.17, "O81": -0.31}, "gap_eV": {"r²SCAN+rVV10": 1.11, "HSE06-D3(BJ)": 1.51}, "band_edges_from_the_vacuum_eV": {"r²SCAN+rVV10": {"highest_filled": -5.49, "lowest_empty": -4.39}, "HSE06-D3(BJ)": {"highest_filled": -5.78, "lowest_empty": -4.28}}, "dipole_e_Å": -0.61}, {"state": "the leaving gas", "is": "a molecule of HI", "lengths_Å": {"I73–H82": 1.61}, "stiff_vibrations_per_cm": [2342], "bonded_neighbours_Å": {"I73": "H82 1.61", "H82": "I73 1.61"}, "hirshfeld_charges_e": {"I73": -0.04, "H82": 0.04}, "homo_lumo_gap_eV": {"r²SCAN+rVV10": 5.61, "HSE06-D3(BJ)": 6.2}}]}, "structures": {"about": "Positions in Å of the reacting groups and the atoms that hold them, with the vacuum along +z. The minima and saddles are r²SCAN+rVV10's. The slab is periodic in its plane, so two bonded atoms may be printed a cell apart.", "the path's start": "Ge41 4.37 4.20 13.98; Ge42 7.14 6.95 13.95; Ge49 6.26 5.08 15.30; Ge52 8.01 3.30 15.24; I73 5.93 5.32 17.82; O81 4.42 7.10 15.44; H82 3.87 6.68 16.12; H83 4.99 7.67 15.99", "the saddle": "Ge41 4.32 4.20 14.04; Ge42 7.14 6.96 13.90; Ge49 6.23 5.13 15.30; Ge52 8.04 3.33 15.28; I73 6.16 4.18 18.57; O81 5.47 6.40 16.58; H82 5.44 5.84 17.46; H83 6.09 7.14 16.79", "the path's end": "Ge41 4.30 4.18 14.00; Ge42 7.13 7.00 13.96; Ge49 6.16 5.16 15.25; Ge52 7.93 3.38 15.31; I73 4.82 5.66 20.29; O81 5.75 5.62 16.93; H82 5.15 5.28 18.74; H83 6.31 6.36 17.22"}, "run_times": ["search for the step's paths with the learned potential PET-MAD and D3(BJ) (83 atoms): 1,883 s on 16 vCPUs (AMD EPYC).", "starts for a second search with the learned potential PET-MAD and D3(BJ) (83 atoms): 274 s on 8 vCPUs (AMD EPYC).", "searches for saddles and their ends with a learned potential, and not DFT (83 atoms): 45 s on one shared H100.", "single points on a second search's paths with the learned potential PET-MAD and D3(BJ) (83 atoms): 60 s on 4 vCPUs (Intel Xeon).", "search for the lowest product with the learned potential PET-MAD and D3(BJ) (83 atoms): 131 s on 16 vCPUs (Intel Xeon).", "first guesses at the step's saddles with the learned potential PET-MAD and D3(BJ) (83 atoms): 242 s on 16 vCPUs (Intel Xeon).", "relaxations with a learned potential, and not DFT (81 atoms): 25 s on one shared H100.", "checks of the proposed structures with the learned potential PET-MAD and D3(BJ) (83 atoms): 26 s on 8 vCPUs (AMD EPYC).", "single points of a molecule or a capped cluster in HSE06-D3(BJ), ωB97M-V, r²SCAN+rVV10, in a triple-zeta basis, in PySCF, 7 runs (2 to 17 atoms): 10 to 186 s each on 8 vCPUs (AMD EPYC, Intel Xeon).", "CCSD(T) of a molecule or a capped cluster in a triple-zeta basis, with MP2 in a quadruple-zeta one, in PySCF, 5 runs (14 to 17 atoms): 405 to 2,031 s each on 16 vCPUs (AMD EPYC, Intel Xeon).", "CCSD(T) of a molecule or a capped cluster in a triple-zeta basis, with MP2 in a quadruple-zeta one, in PySCF, 2 runs (2 to 3 atoms): 6 to 12 s each on 8 vCPUs (AMD EPYC, Intel Xeon)."]}